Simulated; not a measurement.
{"formula": "In12Ga3Sn", "space_group": "Pmmm", "property": "Bader charges", "method": {"name": "r²SCAN, with Bader's analysis of the density", "program": "our DFT code", "known_error": "In our tests on over 100 crystals, our DFT code's and VASP's mean charges of an element differed by 0.01 e in the median, and by about 0.3 e at most, in perchlorates, where our DFT code's match a calculation with all the electrons."}, "notes": ["A Bader charge is not an oxidation state: in a salt it's usually smaller, and in an alloy it also counts how the atoms share the space.", "Our own script averages the atoms' charges, and gives any maximum of the density on a bond between two like atoms of a non-metal or metalloid to those atoms.", "Electrons between the atoms, as in an electride, count as an atom's unless the density has a maximum there.", "The values leave out spin–orbit coupling.", "The remaining notes are on the crystal's structure and ground state.", "r²SCAN puts grey tin, the reference for Sn, about 0.1 eV per atom too far below white tin, the metal (against the real difference in Mehl et al., arXiv:2010.07168). So a metal's formation energy can be about 0.1 eV too high for each Sn atom, as our fit to measured intermetallics also finds, with a wide scatter. That changes its energy above the hull only where elemental Sn is a competing phase."], "structure": {"cell": {"a": 4.446, "b": 5.038, "c": 17.777}, "sites": [["In", "1a", 0, 0, 0], ["In", "1c", 0, 0, 0.5], ["In", "2q", 0, 0, 0.2469], ["In", "2r", 0, 0.5, 0.1219], ["In", "2r", 0, 0.5, 0.3645], ["In", "2s", 0.5, 0, 0.1235], ["In", "2s", 0.5, 0, 0.371], ["Ga", "1f", 0.5, 0.5, 0], ["Ga", "2t", 0.5, 0.5, 0.2425], ["Sn", "1h", 0.5, 0.5, 0.5]], "relaxed_in": "r²SCAN", "starting_structure": "a calculated one from the Alexandria database"}, "values": {"mean_charges_e": {"In": 0.05, "Ga": -0.14, "Sn": -0.16}, "mean_basin_volumes_Å3": {"In": 25.1, "Ga": 22.7, "Sn": 28.7}}, "ground_state": {"method": "r²SCAN", "program": "our DFT code", "energy_above_hull_meV_per_atom": 75, "magnetic_order": "none"}, "run_times": {"this_property": ["Our DFT code, r²SCAN single point with Bader charges (16 atoms, 576 k-points): 63 s on 16 vCPUs (Intel Xeon)."]}}